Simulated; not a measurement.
{"formula": "Cu3TeS", "space_group": "P2_1/m", "property": "electric field gradients and quadrupole couplings", "method": {"name": "r²SCAN+rVV10", "program": "dft", "known_error": "In our tests on 74 crystals, 83 quadrupole couplings of various elements lay typically 10% from the measured ones, and within 25% four times in five, though small ones can be far off."}, "notes": ["The gradients are for atoms at rest. Vzz is the tensor's principal value of largest size. A coupling is the size of eQVzz/h, for the isotope's tabulated quadrupole moment Q (Stone, IAEA, INDC(NDS)-0833, 2021). A site's number counts its element's sites in the structure's order.", "Spin–orbit coupling is left out, which can move the gradients at and beside Te. In our tests it moved some heavy elements' by next to nothing, and Bi's in Bi₂Se₃ by over half."], "caution": "Some of these results are doubtful; see the notes after them.", "structure": {"cell": {"a": 5.409, "b": 4.105, "c": 8.151, "beta": 90.73}, "sites": [["Cu", "2e", 0.0055, 0.25, 0.3075], ["Cu", "2e", 0.4966, 0.25, 0.3069], ["Cu", "2e", 0.5769, 0.25, 0.8832], ["Te", "2e", 0.2446, 0.25, 0.604], ["S", "2e", 0.2419, 0.25, 0.0852]], "relaxed_in": "r²SCAN+rVV10", "starting_structure": "a calculated one from the Alexandria database"}, "values": {"sites": {"Cu1": {"Vzz_1e21_V_per_m2": -4.26, "asymmetry": 0.21, "Vzz_axis": "towards a neighbouring S", "isotope": "63Cu", "quadrupole_coupling_size_MHz": 22.6, "highest_NQR_line_MHz": 11.4}, "Cu2": {"Vzz_1e21_V_per_m2": 2.23, "asymmetry": 0.92, "Vzz_axis": "along b", "isotope": "63Cu", "quadrupole_coupling_size_MHz": 11.9, "highest_NQR_line_MHz": 6.72}, "Cu3": {"Vzz_1e21_V_per_m2": 3.99, "asymmetry": 0.37, "Vzz_axis": "at 69° to its shortest bond (to S)", "isotope": "63Cu", "quadrupole_coupling_size_MHz": 21.2, "highest_NQR_line_MHz": 10.9}, "Te": {"Vzz_1e21_V_per_m2": -15.9, "asymmetry": 0.05}, "S": {"Vzz_1e21_V_per_m2": -0.77, "asymmetry": 0.86, "isotope": "33S", "quadrupole_coupling_size_MHz": 1.3, "highest_NQR_line_MHz": 0.724}}}, "ground_state": {"method": "r²SCAN+rVV10", "program": "dft", "energy_above_hull_meV_per_atom": 78, "magnetic_order": "none"}, "notes_on_the_results": {"notes": ["By Löwdin's projections, Cu1's d orbitals hold 9.77 electrons, and dxy + dx²−y² − (dxz + dyz)/2 − dz² is +0.02, with z along the axis of Vzz; Cu2's d orbitals hold 9.77 electrons, and dxy + dx²−y² − (dxz + dyz)/2 − dz² is +0.03, with z along the axis of Vzz; Cu3's d orbitals hold 9.76 electrons, and dxy + dx²−y² − (dxz + dyz)/2 − dz² is −0.01, with z along the axis of Vzz. These counts move charge from anions to cations, so they compare only between sites with like neighbours, and to about 0.03 electron. A positive imbalance makes Vzz more positive, but uneven p orbitals, which aren't counted, often outweigh it.", "At Te and S, a coarser mesh of k-points may change the gradient by up to a quarter, or by 0.04 × 10²¹ V/m² where it is small.", "Where the asymmetry is near 1, Vzz's sign and axis say little.", "The remaining notes are on the crystal's structure and ground state.", "The crystal's relaxation moved far from the starting structure.", "The crystal's strongest bonds, judged by their lengths, formed layers before its relaxation, and now form a three-dimensional network.", "Started from a learned potential's guess instead, DFT relaxes the crystal into another form, with space group P2_1/m and 18.81 Å³ per atom, which is 19 meV per atom lower, and which the energy above the hull doesn't count."]}, "run_times": {"this_property": ["r²SCAN+rVV10 single point with electric field gradients, 2 runs (10 atoms): 23 s (1,040 k-points) and 45 s (2,156 k-points) on 16 vCPUs (AMD EPYC).", "r²SCAN+rVV10 single point (10 atoms, 500 k-points): 20 s on 16 vCPUs (AMD EPYC).", "Together these used 23 vCPU-minutes."]}}